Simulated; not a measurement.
{"formula": "MnCoNiIn", "space_group": "F-43m", "property": "relaxed structure and formation energy", "method": {"name": "r²SCAN", "program": "dft", "known_error": "On magnetic metals in our tests, it missed measured formation enthalpies by 0.08 eV per atom and volumes by 2% on average. Its competing phases and elements may have used any of our builds. Put on one zero, their energies agreed within 0.13 meV per atom in nine of ten, but about one magnetic run in fifty ended in another state."}, "notes": ["A learned potential took the relaxation's first steps, and DFT finished it. No distortion of lower symmetry was looked for, except any that an order of spins or orbitals brings, so the crystal may be unstable against one.", "The hull is built from a list of measured and predicted phases of these elements, in the same method. Most of those were relaxed by a learned potential and then loosely by DFT, which in a few left the potential's cell as it was.", "In our tests the cohesive energies of 22 transition metals missed by 0.4 eV per atom on average, and a compound carries its elements' errors in proportion.", "The states at the Fermi level are averaged over about 0.1 eV.", "Our list of phases has no other structure of this formula, so none was compared.", "r²SCAN puts the magnetic metals Cr, Fe and Co too low in energy beside many of their compounds, so one that has been made can seem unstable, most of all where that element is among its competing phases. In our tests, the formation energies of CoSb, Co₂P, Zr₂Co, HfCo₂, FeGe, FeSi and Cr₃Si lay about 0.1 to 0.2 eV per atom above measured ones, but those of Pt's alloys with Cr or Fe (CrPt₃, FePt, FePt₃ and Fe₃Pt) lay about as far below.", "r²SCAN can give a metal moments that are too large, or that the real one lacks, and can choose the wrong order."], "values": {"formation_energy_eV_per_atom": -0.156, "energy_above_hull_meV_per_atom": 62, "cohesive_energy_eV_per_atom": 3.91, "band_gap_eV": 0.0, "states_at_fermi_level_per_eV_per_atom": 0.32, "unenhanced_sommerfeld_coefficient_mJ_per_K2_per_mol_of_atoms": 0.75, "density_g_per_cm3": 8.8, "volume_Å3_per_atom": 13.56, "magnetic_order": "ferromagnetic", "kind_of_order_is_decided_in_this_method": true, "net_moment_μB_per_formula_unit": 5.25, "dimensions_of_bonding": 3, "is_polar": false, "nearest_neighbours_Å": {"Mn–Co": 2.6, "Ni–In": 2.6}, "neighbours": {"Mn": "4 Co at 2.60 Å, 4 Ni at 2.60 Å and 6 In at 3.00 Å", "Co": "4 Mn at 2.60 Å, 4 In at 2.60 Å and 6 Ni at 3.00 Å", "Ni": "4 In at 2.60 Å, 4 Mn at 2.60 Å and 6 Co at 3.00 Å", "In": "4 Ni at 2.60 Å, 4 Co at 2.60 Å and 6 Mn at 3.00 Å"}, "lowest_mixture_of_other_formulas": [{"formula": "Ni2In3", "space_group": "P-3m1", "share_of_atoms": 0.417, "formation_energy_eV_per_atom": -0.223, "structure_is_from": "the Materials Project"}, {"formula": "MnCo2", "space_group": "Cmmm", "share_of_atoms": 0.283, "formation_energy_eV_per_atom": -0.151, "structure_is_from": "our own calculations"}, {"formula": "Mn8Co3Ni5", "space_group": "Pm-3m", "share_of_atoms": 0.267, "formation_energy_eV_per_atom": -0.282, "structure_is_from": "our own calculations"}, {"formula": "Mn2Co", "space_group": "I4/mmm", "share_of_atoms": 0.033, "formation_energy_eV_per_atom": -0.227, "structure_is_from": "our own calculations"}], "energy_above_that_mixture_meV_per_atom": 62}, "structure": {"cell": {"a": 6.009}, "sites": [["Mn", "4a", 0, 0, 0], ["Co", "4c", 0.25, 0.25, 0.25], ["Ni", "4d", 0.75, 0.75, 0.75], ["In", "4b", 0.5, 0.5, 0.5]], "relaxed_in": "r²SCAN", "before_relaxation": {"source": "a calculated one from the Open Quantum Materials Database", "space_group": "F-43m", "cell": {"a": 5.997}, "sites": [["Mn", "4a", 0, 0, 0], ["Co", "4c", 0.25, 0.25, 0.25], ["Ni", "4d", 0.75, 0.75, 0.75], ["In", "4b", 0.5, 0.5, 0.5]]}}, "notes_on_the_results": {"notes": ["The formation energy is relative to antiferromagnetic δ-Mn (lower in r²SCAN than its usual form), ferromagnetic fcc Co (lower in r²SCAN than its usual form), ferromagnetic fcc Ni and tetragonal In."]}, "run_times": {"relaxation_and_ground_state": ["The learned potential PET-OMat, first guess at the structure, which DFT may not use (4 atoms): 9 s on 4 vCPUs (AMD EPYC).", "r²SCAN single point, 11 runs (spin-polarised): from 7 s (4 atoms, 6×6×6 k-mesh) to 36 s (16 atoms, 256 k-points, light settings) on 4 vCPUs (AMD EPYC), summing to 3.0 min.", "r²SCAN single point, 3 runs (16 atoms, spin-polarised): from 12 s (256 k-points, light settings) to 20 s (500 k-points) on 16 vCPUs (AMD EPYC), summing to 50 s.", "r²SCAN relaxation (4 atoms, 9×9×9 k-mesh, spin-polarised, 5 steps): 15 s on 4 vCPUs (AMD EPYC).", "r²SCAN relaxation, 4 runs (spin-polarised): from 11 s (8 atoms, 392 k-points, 5 steps) to 20 s (16 atoms, 256 k-points, 5 steps) on 16 vCPUs (AMD EPYC), summing to 58 s.", "r²SCAN single point with band energies (4 atoms, 16×16×16 k-mesh, bands at 145 k-points, spin-polarised): 30 s on 4 vCPUs (AMD EPYC).", "Together these used 45 vCPU-minutes."]}}